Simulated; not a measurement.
{"formula": "CuNi3Pd2Te8", "space_group": "R3m", "property": "electric field gradients and quadrupole couplings", "method": {"name": "r²SCAN", "program": "our DFT code", "known_error": "In our tests on 74 crystals, none a known magnet or with a U, 83 quadrupole couplings lay typically 10% from the measured ones, but small ones can be far off, and in four salts with nearly degenerate d orbitals Fe's Mössbauer splittings were mostly 1.6 to 3 times too large."}, "notes": ["The gradients are for atoms at rest. Vzz is the tensor's principal value of largest size. A coupling is the size of eQVzz/h, for the isotope's tabulated quadrupole moment Q (Stone, IAEA, INDC(NDS)-0833, 2021). A site's number counts its element's sites in the structure's order.", "Spin–orbit coupling is left out, which can move the gradients at and beside Te. In our tests it moved some heavy elements' by next to nothing, and Bi's in Bi₂Se₃ by over half.", "The gradient at Ni is less sure than the known error says. In our repeats of gradients over 0.3 × 10²¹ V/m² that passed our other checks, our DFT code's and VASP's sizes differed by over a quarter at 17 of 48 sites of Ni and 12 of 44 of Ir, against 4% of all others.", "The gradients are those of the magnetic state, whose order, uneven filling of the orbitals or slight distortion can give a site a gradient or an asymmetry that the structure's symmetry forbids. Where it makes a site's atoms differ, the largest is given. An NQR line leaves out the hyperfine field of that order, which would split it."], "caution": "Some of these results are doubtful; see the notes after them.", "structure": {"cell": {"a": 7.691, "c": 19.213}, "sites": [["Cu", "3a", 0, 0, 0], ["Ni", "9b", 0.1666, 0.8334, 0.2064], ["Pd", "3a", 0, 0, 0.373], ["Pd", "3a", 0, 0, 0.7456], ["Te", "3a", 0, 0, 0.1337], ["Te", "3a", 0, 0, 0.6096], ["Te", "9b", 0.1523, 0.8477, 0.4639], ["Te", "9b", 0.1778, 0.8222, 0.9496]], "relaxed_in": "r²SCAN", "starting_structure": "a calculated one from the Alexandria database"}, "values": {"sites": {"Cu": {"Vzz_1e21_V_per_m2": -0.45, "asymmetry": 0.03, "Vzz_axis": "along c (towards a neighbouring Te)", "isotope": "63Cu", "quadrupole_coupling_size_MHz": 2.37, "highest_NQR_line_MHz": 1.19}, "Ni": {"Vzz_1e21_V_per_m2": -1.98, "asymmetry": 0.24, "isotope": "61Ni", "quadrupole_coupling_size_MHz": 7.76, "highest_NQR_line_MHz": 3.92}, "Pd1": {"Vzz_1e21_V_per_m2": -2.53, "asymmetry": 0.01, "isotope": "105Pd", "quadrupole_coupling_size_MHz": 40.3, "highest_NQR_line_MHz": 12.1}, "Pd2": {"Vzz_1e21_V_per_m2": -0.99, "asymmetry": 0.11, "isotope": "105Pd", "quadrupole_coupling_size_MHz": 15.7, "highest_NQR_line_MHz": 4.71}, "Te1": {"Vzz_1e21_V_per_m2": null}, "Te2": {"Vzz_1e21_V_per_m2": 1.43, "asymmetry": 0.11}, "Te3": {"Vzz_1e21_V_per_m2": 5.06, "asymmetry": 0.09}, "Te4": {"Vzz_1e21_V_per_m2": 3.28, "asymmetry": 0.58}}}, "ground_state": {"method": "r²SCAN", "program": "our DFT code", "energy_above_hull_meV_per_atom": 12, "magnetic_order": "ferrimagnetic", "kind_of_order_is_decided_in_this_method": false}, "notes_on_the_results": {"notes": ["In 10²¹ V/m², Vzz comes out as −0.6 (asymmetry 0.28) at Te1. That isn't given as a value, since it changes much with the k-points.", "At Cu, a coarser mesh of k-points changes the gradient by 18%.", "By Löwdin's projections, Cu's d orbitals hold 9.76 electrons, and dxy + dx²−y² − (dxz + dyz)/2 − dz² is 0.00, with z along the axis of Vzz. These counts move charge from anions to cations, so they compare only between sites with like neighbours, and to about 0.03 electron. A positive imbalance makes Vzz more positive, but uneven p orbitals, which aren't counted, often outweigh it.", "The gradient at Pd1 and Pd2 is what is left of large parts that cancel. In our repeats of gradients over 0.3 × 10²¹ V/m² that passed our other checks, our DFT code's and VASP's sizes differed by over a quarter at 3 of 36 sites of Pd and 12 of 55 of Pt.", "At Ni, Pd1, Pd2, Te2, Te3 and Te4, a coarser mesh of k-points may change the gradient by up to a quarter, or by 0.04 × 10²¹ V/m² where it is small.", "The remaining notes are on the crystal's structure and ground state.", "The magnetic order is undecided, since the lowest states are too close to rank with confidence. DFT often gives a metal weak moments that the real one lacks, so this one's may not be real."]}, "run_times": {"this_property": ["Our DFT code, r²SCAN single point with electric field gradients, 2 runs (14 atoms, spin-polarised): 3.5 min (7×7×7 k-mesh) and 9.7 min (9×9×9 k-mesh) on 16 vCPUs (AMD EPYC).", "Our DFT code, r²SCAN single point (14 atoms, 7×7×7 k-mesh, spin-polarised): 3.0 min on 16 vCPUs (AMD EPYC).", "Together these used 4.3 vCPU-hours."]}}